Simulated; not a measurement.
{"series": "The residual resistivity of Al3Sc (L12) with Ar on sites of Sc", "what_changes": "their number", "about": "These values are gathered from the members' own records, and the series may have further members that aren't given here. A pair of members is compared in the methods that have both. The methods disagree on it if two put it in opposite orders, each by more than any stated margin, and it's otherwise too close to tell if one is within that margin. Signs are counted likewise. A percentage is null where the mean size is within the margin. Agreement between methods doesn't show that they're right.", "quantities": [{"quantity": "the residual resistivity, in µΩ·cm", "methods_and_checks": ["The Kubo–Greenwood formula on plane-wave DFT in VASP, with our own extrapolation from an added scattering rate η to none, in three random supercells of about 200 sites, with their atoms at rest after relaxations by a learned potential and then PBEsol. The cells' scatter leaves a value unsure by several per cent or more, in all the methods alike, so close members' order is unsure. We didn't calculate whether a crystal would hold so much disorder. We compared about 680 of our results with about 3 defects for each 100 sites, in PBEsol, with the dilute limit by another method and program, which they needn't match exactly. In hosts with ample carriers, about 530 defects with no spin gave a median of 0.99 times that limit, with four fifths between 0.78 and 1.22 times, and all between 0.3 and 2.5. Another 70 weak scatterers, whose limit is under 5 µΩ·cm, gave 0.8 to 2.3 times, and 34 that were run with spin 0.2 to 1.9. In semimetals and other hosts with few carriers, 46 gave 0.1 to 3.3 times. That leaves out the cases that we call unresolved and ten whose guests lay in another place, and no larger amount was compared. The functionals share these errors, so their spread is no bound on them. This method narrowly passed its lab check on crystals. r²SCAN (or PBEsol, for three with moments) was off by a factor of 1.32 on average, where our limit for passing is 1.35, against the measured residual resistivities of 21 crystals with 2 to 26% of vacancies or solutes. It gave 0.6 to 1.3 times the measured value, but 3.5 times for one nitride whose perfect crystal is unstable. It put in the right order all ten pairs that differ only in amount, and whose measured values differ by over 20%. None had interstitials or exchanged atoms, and none was of NiAl, TiN, Ru, Mo, Rh or Ir."], "members": [{"member": "2.9 for each 100 of all its sites, which is 12% of its Sc sites", "r²SCAN": 25.7, "PBEsol": 25.5, "LDA": 26.2}, {"member": "5.8 for each 100 of all its sites, which is 23% of its Sc sites", "note": "In r²SCAN, PBEsol and LDA the cells differ so much that the value is over 15% unsure. In the relaxation up to 13 of a cell's atoms on sites moved by over 0.6 Å, so many of its defects may have changed their form, and the name says only how they began.", "r²SCAN": 72.9, "PBEsol": 72.0, "LDA": 73.2}], "agreement": {"margin": 2.0, "all methods": {"on_each_member's_sign": {"agree": 2, "disagree": 0}, "on_each_pair's_order": {"agree": 1, "disagree": 0}}, "PBEsol against r²SCAN": {"on_each_member's_sign": {"agree": 2, "disagree": 0}, "on_each_pair's_order": {"agree": 1, "disagree": 0}, "mean_difference": -0.55, "mean_absolute_difference_as_percent_of_the_mean_size": 1.1, "mean_absolute_difference_in_changes_between_members_as_percent_of_their_mean_size": 1.5}, "LDA against r²SCAN": {"on_each_member's_sign": {"agree": 2, "disagree": 0}, "on_each_pair's_order": {"agree": 1, "disagree": 0}, "mean_difference": 0.4, "mean_absolute_difference_as_percent_of_the_mean_size": 0.8, "mean_absolute_difference_in_changes_between_members_as_percent_of_their_mean_size": 0.4}}}]}